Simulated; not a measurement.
{"film": "amorphous In–Ga oxide (In:Ga = 2:1)", "defect": "two H in an oxygen vacancy", "series": "Pairs of H in oxygen vacancies in amorphous In–Ga oxide (In:Ga = 2:1), from site to site", "method": "Plane-wave PAW DFT in our DFT code, at the one k-point (¼, ¼, ¼) and at the film's own fixed lattice. r²SCAN found the structures, with the middle of a smooth cutoff at 330 eV in the searches and then at 540 eV. HSE06, DD-PBE0 and HISS are single points at those structures, at 510 eV. DD-PBE0 has 1/ε∞ = 0.259 of exact exchange, by the film's calculated ε∞, and HISS is a double range-separated hybrid. An even number of electrons was relaxed without spin, and then tested for a lower magnetic state in r²SCAN, but in the hybrids only at saddles with a narrow gap. \"HSE06, relaxed\" is no single point, but has each structure converged again in HSE06. At each charge DFT relaxed starting structures about the site, and for a full shell that stayed there a learned potential proposed more. The lowest form at the site was taken, which needn't be the lowest in the cell. Where hops were searched, it then settled, step by step, into any lower minimum that it reaches with its electrons kept, either over less than 0.2 eV or, if that minimum is no hop away, by a way no higher than its lowest hop. Values are for the settled form unless they say otherwise. At charge 0 only forms with both H on metals were searched, and others may lie lower. At +2, which was searched less widely, the pair is H₂, or one H on metal with a hydroxyl near it. A formation energy has the Fermi level at the conduction edge, counts O from ½O₂ and H from ½H₂ at rest, and has Kumagai and Oba's correction for a charge's images. A level (q/q′) is the Fermi level at which those charges tie. Levels are counted from the same method's conduction edge in the perfect cell, with its atoms at rest, so a negative one is in the gap and a positive one in the band. That edge is at Γ, from a 2×2×2 mesh. Electrons that spread over more than a quarter of the atoms are the band's, and give no value. Atoms' shares and charges, lengths and harmonic wavenumbers are r²SCAN's. A free energy adds the ideal gas and three modes for each atom that comes or goes, and no other change in the film's vibrations or edges. To see whether the glass itself had relaxed, each full shell's form was undone, with any missing O put back in the best of up to 25 holes. A form one hop away wasn't, and may include such a gain. It's the end of one of the lowest few hops, and others may end lower. In, Ga and Zn count as bonded to O within 2.65, 2.35 and 2.5 Å, and to H within 2.45, 2.2 and 2.25. A bond to O is broken or made if it passes that by 0.15 Å on both sides. Coordinates are in Å from the O, the vacant site, the H or the middle of two H.", "film's_making": "The film is modelled by 8 cubic, periodic and stoichiometric cells of 180 atoms, with no surface and no hydrogen of their own. A learned potential cooled each from a melt, at 10 K/ps from 1,900 to 700 K, at no pressure. r²SCAN relaxed the cells to zero pressure, though a cube keeps a shear stress of about 1 GPa, and aged them: it put a vacancy (neutral, and +2) or a proton at each O, or a hydride beside each metal atom, relaxed, undid that and relaxed again, and kept any form that was over 0.04 eV lower with no O–O or metal–metal bond. A wider search can still find lower ones. A sputtered or ALD film isn't made so, and its structure may differ.", "known_errors": "At 34 sites r²SCAN's search was repeated with twice the effort and another seed. Of their 60 forms, 49 kept their energy within 0.05 eV. Seven came out lower, by up to 0.4 eV (about 30% of r²SCAN's gap), and four higher, by up to 0.75. Forms in five compositions were relaxed again in cells eight times as large, in r²SCAN at the lower cutoff and with no new search. Some bare vacancies then gave their electrons to the band, and fell by 0.4 to 1.5 eV (30% of r²SCAN's gap or more), so the small cell can hold forms that a film wouldn't. They were all three neutral ones whose filled level lay within 0.3 eV of the conduction edge, three of 13 from there to 0.7, and seven of nine at +1 within 0.6, but none of 13 deeper forms. With electrons kept at the defect, 39 levels moved by 0.05 eV (root mean square; 4% of that gap), and 81 formation energies by 0.06, but 20 others, in which more than five atoms move over 0.5 Å, by 0.18 (15%). At the same structures, 16 r²SCAN levels differed in VASP by 0.04 eV, and 40 formation energies by 0.07 (root mean squares; 3 and 5% of the gap). From each method's conduction edge, 29 levels lay on average 0.57 eV higher in r²SCAN than in the RPA with G₀W₀'s edge, and 0.40 higher in HSE06 (19 and 14% of G₀W₀'s gap). DD-PBE0's and HISS's differed from the RPA's by 2 and 5% of it (root mean squares), though their gaps are 17% wider.", "lab_check": "We found no measured thermodynamic level or formation energy of this defect in an amorphous film, so those and their trends with composition are unchecked. HSE06's gap of amorphous InGaZnO₄ is 21% under measured ones, and DD-PBE0's and HISS's are 8 to 9% over.", "cell": {"atoms": "In48 Ga24 O108", "side_Å": 13.15, "film's_density_g/cm³": 6.44}, "site": "cell 2, site 149 (In4), an O that was chosen at random, apart from its cell's others", "that_O_in_the_perfect_film": {"its_metals_(and_how_many_O_each_has)": "In at 2.08 Å (6 O), In at 2.14 Å (6 O), In at 2.15 Å (6 O), In at 2.40 Å (7 O)", "Bader_charge_e": -1.29, "electron's_potential_energy_over_the_mean_at_O_eV": 0.27, "atoms_within_3.5_Å_xyz": "O 0.00 0.00 0.00; In 1.58 1.35 0.13; In -0.98 -1.13 1.53; In -1.13 0.92 -1.59; In 0.24 -2.16 -1.03; O 0.06 -0.59 -2.62; O -1.85 -2.02 -0.17; O 0.68 -2.54 1.07; O 2.46 0.31 -1.67; O 0.25 2.82 -1.16; O -2.74 1.36 -0.31; O 0.58 -0.29 3.03; O 3.02 -0.14 1.00; O 0.87 2.54 1.73; O -2.15 0.36 2.50"}, "cell's_gap_eV": {"r²SCAN": 1.54, "HSE06": 2.53, "DD-PBE0": 3.31, "HISS": 3.49, "HSE06, relaxed": 2.58}, "calculated_static_permittivity_in_the_correction": 14.8, "charges": [{"charge": "+2", "starting_structures": "31", "hydrogen_is": "one H on metal and a hydroxyl", "hydrogen": [{"nearest_O_Å": 2.757, "its_metals": "In at 1.90 Å (5 O), In at 2.18 Å (5 O), In at 2.43 Å (5 O)", "other_H_Å": 2.844, "Bader_charge_e": -0.5}, {"nearest_O_Å": 1.012, "next_O_Å": 1.59, "between_those_O_Å": 2.57, "nearest_O's_metals": "In at 2.20 Å (5 O), In at 2.23 Å (6 O), In at 2.25 Å (6 O)", "other_H_Å": 2.844, "Bader_charge_e": 0.62}], "from_the_chosen_site_Å": 1.57, "film's_change": {"furthest_move": "In by 0.52 Å", "move_over_0.5_Å": "1 In", "bonds_broken": "1 In–O", "bonds_made": "1 In–O"}, "atoms_within_3.5_Å_xyz": "H 1.05 -0.95 -0.12; H -1.05 0.95 0.12; O -1.49 0.34 -0.56; In 0.00 -0.07 -2.13; O 1.33 1.49 -1.38; O -0.81 1.82 1.42; O -1.17 -0.85 2.06; In 2.59 0.17 -0.14; In 0.03 -2.35 1.20; O 1.87 1.37 1.50; In 0.29 0.50 2.87; In 0.63 2.98 0.46; In -2.92 -0.15 1.10; O -0.75 -2.99 -0.61; O 1.54 -1.47 2.66; O 1.12 -1.76 -2.76", "H's_wavenumbers_cm⁻¹": [2825, 1308, 1225, 1045, 759, 690], "formation_energy_eV": {"r²SCAN": 1.78, "HSE06": 1.89, "DD-PBE0": 2.58, "HISS": 2.95, "HSE06, relaxed": 2.01}, "of_which_the_images'_correction_in_r²SCAN_eV": 0.37, "to_add_for_a_free_energy_eV": {"for its O, against 0.2 bar of O₂": {"100 °C": -0.39}, "for its H, against 0.05 bar of H₂": {"100 °C": 0.72}, "note": "Those two gases can't be in equilibrium together. In H₂, water sets a far lower potential for O, which wasn't calculated."}}, {"charge": "+1", "starting_structures": "2, of which 2 gave electrons to the conduction band", "no_form": "r²SCAN found none here, and the hybrids weren't tried."}, {"charge": "0", "starting_structures": "39, of which 1 went to another place or bonding", "hydrogen_is": "two H on metals", "hydrogen": [{"nearest_O_Å": 2.651, "its_metals": "In at 1.86 Å (5 O), In at 2.13 Å (5 O)", "other_H_Å": 2.538, "Bader_charge_e": -0.48}, {"nearest_O_Å": 2.41, "its_metals": "In at 1.95 Å (5 O), In at 2.14 Å (4 O), In at 2.30 Å (6 O)", "other_H_Å": 2.538, "Bader_charge_e": -0.51}], "from_the_chosen_site_Å": 1.01, "film's_change": {"furthest_move": "O by 1.65 Å", "move_over_0.5_Å": "2 O, 1 In and 1 Ga", "bonds_broken": "4 In–O and 2 Ga–O", "bonds_made": "5 In–O and 2 Ga–O"}, "atoms_within_3.5_Å_xyz": "H 0.70 0.98 0.39; H -0.70 -0.98 -0.39; In -0.77 -0.93 1.75; In 1.08 -1.65 -0.81; In -0.32 1.69 -1.34; O 0.82 0.07 -2.18; O 1.16 -1.61 1.32; O -2.09 1.64 -0.12; In 2.25 2.01 0.53; In -2.93 -0.54 -0.73; O -1.90 0.38 -2.40; O -1.41 0.83 2.67; O -2.57 -1.69 0.95; In -0.74 -1.23 -3.14", "H's_wavenumbers_cm⁻¹": [1378, 1251, 946, 833, 698, 593], "formation_energy_eV": {"r²SCAN": 4.13, "HSE06": 4.01, "DD-PBE0": 4.02, "HISS": 4.35, "HSE06, relaxed": 4.0}, "to_add_for_a_free_energy_eV": {"for its O, against 0.2 bar of O₂": {"100 °C": -0.39}, "for its H, against 0.05 bar of H₂": {"100 °C": 0.58}, "note": "Those two gases can't be in equilibrium together. In H₂, water sets a far lower potential for O, which wasn't calculated."}}], "level_(+2/0)_from_the_conduction_edge_eV": {"r²SCAN": 1.17, "HSE06": 1.06, "DD-PBE0": 0.72, "HISS": 0.7, "HSE06, relaxed": 1.0}, "stable_charge_at_the_conduction_edge,_before_any_hop": {"r²SCAN": "+2", "HSE06": "+2", "DD-PBE0": "+2", "HISS": "+2", "HSE06, relaxed": "+2"}, "those_methods_agree_on_it": true, "formation_energy_of_this_site's_vacancy_with_no_H,_before_any_settling_elsewhere,_by_charge_eV": {"+2": {"r²SCAN": 2.84, "HSE06": 2.95, "DD-PBE0": 3.65, "HISS": 4.07, "HSE06, relaxed": 3.06}, "0": {"r²SCAN": 3.54, "HSE06": 3.28, "DD-PBE0": 3.33, "HISS": 3.79, "HSE06, relaxed": 3.28}}, "energy_of_filling_it_from_H₂,_for_each_H,_with_electrons_at_the_conduction_edge_eV": {"from charge 0 to 0": {"r²SCAN": 0.3, "HSE06": 0.37, "DD-PBE0": 0.34, "HISS": 0.28, "HSE06, relaxed": 0.36}, "from charge +2 to 0": {"r²SCAN": 0.64, "HSE06": 0.53, "DD-PBE0": 0.18, "HISS": 0.14, "HSE06, relaxed": 0.47}}, "note_on_the_runs": "A run of rough relaxations has up to four, with the time of all and the steps of the longest.", "run_times": ["rough r²SCAN relaxations of a search, in our DFT code, 11 runs (180 to 181 atoms): 46 to 371 s each on 8 vCPUs (AMD EPYC, Intel Xeon).", "relaxations with a learned potential, and not DFT, 2 runs (181 atoms): 7 to 8 s each on one shared H100.", "rough r²SCAN relaxations of a search, in our DFT code, 25 runs (180 to 181 atoms): 77 to 2,966 s each on 4 vCPUs (AMD EPYC, Intel Xeon).", "r²SCAN relaxation and single point, in our DFT code, 4 runs (180 to 181 atoms): 275 to 1,969 s each on 8 vCPUs (AMD EPYC, Intel Xeon).", "single points in HSE06, DD-PBE0, HISS, with the search for lower states, in our DFT code, 2 runs (181 atoms): 50 to 59 s each on one H100.", "HSE06 relaxation and single point, in our DFT code, 2 runs (181 atoms): 28 to 29 s each on one H100.", "r²SCAN force constants by finite differences, in our DFT code, 3 runs (180 to 181 atoms): 311 to 1,255 s each on 8 vCPUs (Intel Xeon).", "the molecule O₂ in each method, in our DFT code (2 atoms): 82 s on one H200.", "the molecule H₂ in each method, in our DFT code (2 atoms): 61 s on one H200.", "single points in HSE06, DD-PBE0, HISS, with the search for lower states, in our DFT code (180 atoms): 37 s on one H200.", "HSE06 relaxation and single point, in our DFT code (180 atoms): 24 s on one H200.", "single points in r²SCAN, HSE06, DD-PBE0, HISS, with the search for lower states, in our DFT code (180 atoms): 130 s on one H200.", "single points in HSE06, with the search for lower states, in our DFT code (180 atoms): 37 s on one H200."]}